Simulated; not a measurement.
{"material": "amorphous Si₃N₄", "defect": "Sn in place of Si", "method": "These results are calculated by density functional theory, in the hybrid HSE06 unless a key names another functional. The film is modelled by 6 periodic cells, with no surface, which were chosen from 32 for a low energy, a wide gap and few dangling bonds. First learned NEP potentials quenched them from the melt at about 20 K/ps and a chosen density, with springs against gas molecules, and the learned PET-MAD-S 1.6 annealed those. r²SCAN then aged each by keeping whichever of over 100 local disturbances lowered it, and r²SCAN+rVV10 relaxed it to zero stress. Plain r²SCAN then relaxed its atoms once more. Each site is a random Si atom of a cell. The film only relaxes about the defect, and isn't melted or annealed with it, so an impurity that was there during growth may be bonded otherwise. Our plane-wave PAW DFT code relaxed each charge at fixed volume and spin, first in r²SCAN (500 eV) from distorted starts and from the neighbouring charges' structures, and then in HSE06 (450 eV) from the best of those, at Γ. Spin–orbit coupling and zero-point motion are left out. Charged cells have Kumagai and Oba's correction, and vertical levels that of Gake et al., both in our own code, with the film's dielectric constants from perturbation theory in r²SCAN, at Γ in one to three of its cells.", "known_error": "In our tests, mostly on vacancies, H and main-group guests in oxides and nitrides, a site's thermodynamic level in HSE06 moved by 0.05 eV in VASP at the same structures (root mean square), by 0.2 in a cell four times as large, and by 0.2 with 60% more starts, which moved a mean of six sites by 0.1. Most hardly moved, and a few by 1 eV or more. Those starts moved HSE06's vertical levels by 0.4 eV, and formation energies in both HSE06 and r²SCAN by 0.2, apart from two sites in Si₃N₄. Where we compared them, HSE06's gaps of such cells lay from about 1.5 eV under measured ones (SiO₂ and AlN) to about 1 over (Nb₂O₅), so whether a level near an edge is in a real film's gap isn't settled.", "check_against_measurements": "We found no measured level of an identified defect in an amorphous nitride. In HSE06, eleven vertical levels in amorphous oxides were 0.9 eV from measured absorption, photoemission and detrapping energies (root mean square), which misses our bar of 0.6, though an absorption also has the attraction that these leave out. The error in a change was 1.2 eV, against 2.1 for predicting none. HSE06's thermodynamic levels in two silicate glasses failed against redox potentials in melts: under 80% of pairs were in order, and changes were worse than predicting none. A melt compensates each charge and these cells don't, and the errors follow the defect's charge, by about 1 eV for each unit.", "definitions": "A level is the Fermi level at which two relaxed charges are equal in energy, whatever barrier lies between them. A vertical level keeps the atoms of its first charge, and has no attraction between electron and hole. Each method's edges are its own highest filled and lowest empty levels of the same cell with nothing added. They can be tail states, and they and the film's own traps can lie on the miscoordinated atoms that a fast quench leaves. U is the level at which a charge gains an electron less that at which it loses one. It is given only at sites where every carrier is on or beside the defect, and the spin on the Sn changes in both steps with no bond between anions made or broken, so its mean needn't be the difference of the mean levels. A carrier counts as spread if under about half of it lies in a sphere of 15 atoms' volume. So small a cell can't hold a shallow, hydrogen-like state. A state with no unpaired electron is spin-restricted. Each method has its own state of each charge, which is the lowest that it found, except that one with a spread carrier has to be 0.7 eV lower to count, and one with a carrier trapped elsewhere 0.5 eV. Charges that weren't tried can be lower, as the film itself can trap further carriers. A bond is any contact within 0.45 Å of the covalent radii's sum that no third atom bridges at over 80°. Formation energies have the Fermi level at the method's own valence edge, and exchange atoms with grey Sn and Si. They leave out what the glass itself gained, where undoing the defect shows a gain. If the Sn held all the change, its formal valence would be the charge plus 4. An atom's spin or share is that in its Voronoi cell.", "charges_tried": ["+1", "0", "−1", "−2"], "site": "1 of 6", "place_angstrom": [0.45, 6.52, 2.19], "bonds_of_the_Si_that_was_there_in_r2scan": "N at 1.72, N at 1.72, N at 1.74, N at 1.77 Å", "the_host_cells_atoms_by_number_of_bonds_in_r2scan": {"N": {"2": 2, "3": 59, "4": 3}, "Si": {"4": 47, "5": 1}}, "structure_before_relaxing_made_from_the_r2scan_host": {"lattice_angstrom": [[10.575, -0.064, 0.261], [-0.064, 10.598, 0.263], [0.263, 0.264, 11.013]], "positions_angstrom": {"N1": [5.86, 10.84, 11.1], "N2": [1.04, 10.21, 10.11], "N3": [1.37, 6.85, 0.72], "N4": [6.43, 2.37, 1.78], "N5": [6.8, 9.66, 8.43], "N6": [8.39, 6.2, 10.45], "N7": [9.11, 1.7, 3.11], "N8": [3.41, 5.21, 10.64], "N9": [2.42, 2.71, 6.55], "N10": [6.67, 8.37, 11.04], "N11": [2.14, 8.82, 8.37], "N12": [4.31, 4.57, 7.54], "N13": [10.57, 7.93, 3.21], "N14": [2.46, 6.14, 8.75], "N15": [5.8, 4.85, 0.33], "N16": [7.61, 4.13, 3.67], "N17": [10.26, 10.36, 1.89], "N18": [6.0, 1.8, 7.98], "N19": [4.03, 0.7, 6.29], "N20": [7.78, 2.88, 6.27], "N21": [1.61, 2.52, 3.01], "N22": [7.38, 2.46, 10.07], "N23": [0.66, 5.0, 5.82], "N24": [8.38, 9.47, 3.97], "N25": [6.26, 0.21, 5.34], "N26": [8.85, 6.24, 7.53], "N27": [10.48, 2.3, 5.57], "N28": [8.78, 1.52, 8.12], "N29": [8.35, 6.68, 4.36], "N30": [3.2, 0.76, 8.81], "N31": [2.04, 1.33, 0.42], "N32": [7.31, 10.53, 1.84], "N33": [10.16, 8.44, 5.83], "N34": [1.06, 0.19, 6.83], "N35": [1.49, 5.61, 3.24], "N36": [4.04, 6.52, 1.69], "N37": [0.43, 5.0, 10.42], "N38": [5.37, 7.15, 4.33], "N39": [10.44, 2.09, 10.45], "N40": [3.53, 3.65, 1.97], "N41": [6.86, 6.54, 2.11], "N42": [10.54, 3.8, 8.13], "N43": [7.3, 8.27, 6.18], "N44": [0.49, 6.99, 7.58], "N45": [6.46, 5.39, 5.93], "N46": [9.54, 5.72, 2.01], "N47": [3.12, 4.54, 4.73], "N48": [3.68, 8.89, 10.78], "N49": [2.29, 3.32, 9.22], "N50": [8.63, 10.54, 10.34], "N51": [7.07, 4.43, 8.45], "N52": [9.64, 9.11, 8.41], "N53": [4.94, 8.86, 2.1], "N54": [4.69, 2.59, 10.42], "N55": [8.99, 0.14, 5.95], "N56": [4.15, 0.78, 2.23], "N57": [5.3, 2.98, 5.49], "N58": [2.66, 7.0, 5.89], "N59": [3.76, 9.32, 4.57], "N60": [6.28, 6.78, 8.38], "N61": [2.3, 9.06, 2.24], "N62": [4.75, 8.52, 6.75], "N63": [8.3, 3.71, 0.99], "N64": [0.56, 10.64, 4.13], "Si65": [5.8, 1.62, 9.67], "Si66": [0.72, 9.53, 2.73], "Si67": [7.63, 9.87, 5.49], "Si68": [2.42, 4.09, 3.21], "Si69": [3.72, 9.75, 2.94], "Si70": [4.95, 8.96, 0.35], "Si71": [2.12, 7.3, 7.59], "Si72": [2.7, 9.78, 9.67], "Si73": [0.77, 0.85, 11.01], "Si74": [4.17, 4.9, 0.93], "Si75": [7.39, 2.81, 8.03], "Si76": [10.58, 10.13, 5.98], "Si77": [6.89, 6.89, 5.23], "Si78": [8.92, 1.62, 9.87], "Si79": [9.34, 8.07, 4.35], "Si80": [0.84, 3.38, 6.35], "Si81": [9.26, 5.02, 0.46], "Si82": [5.87, 5.29, 7.54], "Si83": [10.4, 5.42, 7.49], "Si84": [5.35, 7.23, 2.63], "Si85": [7.79, 5.95, 8.82], "Si86": [7.97, 2.89, 2.5], "Si87": [0.63, 3.56, 9.45], "Si88": [6.81, 3.87, 5.22], "Si89": [6.26, 8.34, 7.6], "Si90": [1.91, 5.74, 4.95], "Si91": [9.7, 7.76, 7.34], "Si92": [5.56, 1.5, 6.33], "Si93": [8.32, 10.19, 8.65], "Si94": [6.71, 3.36, 0.37], "Si95": [8.81, 0.06, 2.5], "Si96": [3.34, 4.7, 8.97], "Si97": [7.46, 9.94, 11.36], "Si98": [8.1, 5.7, 3.0], "Si99": [3.16, 2.06, 9.98], "Si100": [6.74, 6.39, 0.4], "Si101": [1.89, 6.0, 10.43], "Si102": [9.05, 1.78, 6.37], "Si103": [2.88, 2.01, 1.82], "Si104": [3.81, 3.69, 6.05], "Si105": [0.2, 1.76, 3.68], "Si106": [4.66, 10.0, 5.84], "Si107": [2.61, 1.06, 7.12], "Si108": [0.65, 9.73, 8.48], "Si109": [2.79, 7.73, 1.17], "Si110": [4.08, 7.78, 5.33], "Si111": [5.81, 0.81, 1.54], "Sn112": [0.45, 6.52, 2.19]}}, "gap_in_hse06_ev": 4.44, "gap_in_r2scan_ev": 3.48, "levels": [{"charges": "+1/0", "above_valence_edge_in_hse06_ev": 0.23, "below_conduction_edge_in_hse06_ev": 4.21, "above_valence_edge_in_r2scan_ev": -0.22, "notes_on_hse06": ["Here a carrier lies mainly on the film's atoms beyond the defect's first neighbours at charge +1, in a trap that the film has anyway or that the defect made."]}, {"charges": "0/−1", "above_valence_edge_in_hse06_ev": 3.03, "below_conduction_edge_in_hse06_ev": 1.41, "above_valence_edge_in_r2scan_ev": 2.16, "notes_on_hse06": ["Here a carrier lies mainly on the film's atoms beyond the defect's first neighbours at charge −1, in a trap that the film has anyway or that the defect made."]}, {"charges": "−1/−2", "above_valence_edge_in_hse06_ev": 2.98, "below_conduction_edge_in_hse06_ev": 1.45, "above_valence_edge_in_r2scan_ev": 2.36, "notes_on_hse06": ["Here a carrier lies mainly on the film's atoms beyond the defect's first neighbours at charge −1 and −2, in a trap that the film has anyway or that the defect made."]}, {"charges": "0/−2", "above_valence_edge_in_hse06_ev": 3.01, "below_conduction_edge_in_hse06_ev": 1.43, "above_valence_edge_in_r2scan_ev": 2.26, "notes_on_hse06": ["Here a carrier lies mainly on the film's atoms beyond the defect's first neighbours at charge −2, in a trap that the film has anyway or that the defect made."]}], "states_in_hse06": [{"charge": "+1", "unpaired_electrons": 1, "carriers": "some trapped elsewhere in the film", "lowest_of_the_charges_tried_at_fermi_levels": "below 0.23 eV", "formation_energy_in_r2scan_ev": 4.6, "correction_included_in_hse06_ev": 0.38, "bonds_of_the_added_Sn": "N at 1.94, N at 1.94, N at 1.95, N at 2.02 Å", "atoms_with_most_spin": [{"atom": "N8", "spin": 0.54, "from_the_added_atom_angstrom": 4.0, "bonds": "Si at 1.72, Si at 1.76, Si at 1.78 Å"}, {"atom": "N14", "spin": 0.28, "from_the_added_atom_angstrom": 4.8, "bonds": "Si at 1.73, Si at 1.74, Si at 1.74 Å"}], "unpaired_electrons_tried_in_either_method": [1], "starts": {"HSE06": 3, "r²SCAN": 14}, "largest_force_ev_per_angstrom": 0.006, "relaxed_positions_of_atoms_that_moved_over_0.15_angstrom": {"N3": [1.44, 6.98, 0.49], "N13": [10.49, 8.09, 3.3], "N35": [1.69, 5.53, 3.34], "N46": [9.33, 5.66, 1.95]}}, {"charge": "0", "unpaired_electrons": 0, "lowest_of_the_charges_tried_at_fermi_levels": "above 0.23 eV and below 3.01 eV", "formation_energy_in_r2scan_ev": 4.38, "bonds_of_the_added_Sn": "N at 1.94, N at 1.95, N at 1.95, N at 2.01 Å", "unpaired_electrons_tried_in_either_method": [0], "starts": {"HSE06": 1, "r²SCAN": 7}, "largest_force_ev_per_angstrom": 0.039, "relaxed_positions_of_atoms_that_moved_over_0.15_angstrom": {"N3": [1.44, 6.99, 0.47], "N13": [10.48, 8.09, 3.27], "N35": [1.68, 5.52, 3.34], "N46": [9.33, 5.65, 1.95], "Si68": [2.54, 4.02, 3.28]}}, {"charge": "−1", "unpaired_electrons": 1, "carriers": "some trapped elsewhere in the film", "formation_energy_in_r2scan_ev": 6.54, "correction_included_in_hse06_ev": 0.03, "bonds_of_the_added_Sn": "N at 1.95, N at 1.95, N at 1.96, N at 2.01 Å", "atoms_with_most_spin": [{"atom": "Si97", "spin": 0.65, "from_the_added_atom_angstrom": 4.7, "bonds": "N at 1.71, N at 1.79, N at 1.81 Å"}], "other_minima": [{"uncorrected_energy_over_this_in_hse06_ev": 1.11, "unpaired_electrons": 1, "carriers": "on or beside the defect"}], "unpaired_electrons_tried_in_either_method": [1], "starts": {"HSE06": 2, "r²SCAN": 18}, "largest_force_ev_per_angstrom": 0.017, "relaxed_positions_of_atoms_that_moved_over_0.15_angstrom": {"N1": [5.64, 11.05, 11.1], "N3": [1.48, 7.02, 0.44], "N13": [10.54, 8.09, 3.3], "N35": [1.67, 5.51, 3.33], "N46": [9.35, 5.69, 1.93], "N48": [3.81, 8.96, 10.71], "N54": [4.61, 2.84, 10.14], "Si68": [2.53, 4.02, 3.28], "Si70": [5.09, 9.12, 0.28], "Si96": [3.43, 4.55, 9.06], "Si97": [8.0, 9.52, 11.64], "Si109": [2.88, 7.81, 1.04]}}, {"charge": "−2", "unpaired_electrons": 0, "carriers": "some trapped elsewhere in the film", "lowest_of_the_charges_tried_at_fermi_levels": "above 3.01 eV", "formation_energy_in_r2scan_ev": 8.9, "correction_included_in_hse06_ev": 0.47, "bonds_of_the_added_Sn": "N at 1.95, N at 1.95, N at 1.97, N at 2.01 Å", "trapped_pairs": [{"what": "a pair of electrons", "mainly_on": [{"atom": "Si97", "share": 0.53, "from_the_added_atom_angstrom": 4.4, "bonds": "N at 1.80, N at 1.94, N at 1.95 Å"}]}], "unpaired_electrons_tried_in_either_method": [0, 2], "starts": {"HSE06": 1, "r²SCAN": 20}, "largest_force_ev_per_angstrom": 0.014, "relaxed_positions_of_atoms_that_moved_over_0.15_angstrom": {"N1": [5.6, 11.1, 11.1], "N3": [1.5, 7.03, 0.42], "N13": [10.58, 8.1, 3.34], "N14": [2.57, 6.02, 8.7], "N17": [10.32, 10.5, 1.95], "N35": [1.65, 5.52, 3.32], "N46": [9.37, 5.67, 1.94], "N48": [3.83, 8.98, 10.71], "N54": [4.57, 2.89, 10.05], "Si70": [5.14, 9.14, 0.27], "Si96": [3.47, 4.5, 9.09], "Si97": [8.22, 9.34, 11.73], "Si109": [2.9, 7.83, 1.04]}}]}